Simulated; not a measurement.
{"formula": "Sc4SiSeS2", "space_group": "P2/m", "property": "electric field gradients and quadrupole couplings", "method": {"name": "r²SCAN", "program": "dft", "known_error": "In our tests on 74 crystals, 83 quadrupole couplings of various elements lay typically 10% from the measured ones, and within 25% four times in five, though small ones can be far off."}, "notes": ["The gradients are for atoms at rest. Vzz is the tensor's principal value of largest size. A coupling is the size of eQVzz/h, for the isotope's tabulated quadrupole moment Q (Stone, IAEA, INDC(NDS)-0833, 2021). A site's number counts its element's sites in the structure's order."], "caution": "Some of these results are doubtful; see the notes after them.", "structure": {"cell": {"a": 6.535, "b": 3.761, "c": 6.593, "beta": 109.24}, "sites": [["Sc", "2m", 0.2584, 0, 0.7672], ["Sc", "2n", 0.2501, 0.5, 0.2414], ["Si", "1a", 0, 0, 0], ["Se", "1f", 0, 0.5, 0.5], ["S", "1e", 0.5, 0.5, 0], ["S", "1g", 0.5, 0, 0.5]], "relaxed_in": "r²SCAN", "starting_structure": "a calculated one from the Alexandria database"}, "values": {"sites": {"Sc1": {"Vzz_1e21_V_per_m2": -1.66, "asymmetry": 0.1, "Vzz_axis": "along its bonds to S and Si", "isotope": "45Sc", "quadrupole_coupling_size_MHz": 8.85, "highest_NQR_line_MHz": 1.89}, "Sc2": {"Vzz_1e21_V_per_m2": 1.86, "asymmetry": 0.23, "Vzz_axis": "along its bonds to S and Se", "isotope": "45Sc", "quadrupole_coupling_size_MHz": 9.9, "highest_NQR_line_MHz": 2.11}, "Si": {"Vzz_1e21_V_per_m2": 0.5, "asymmetry": 0.48}, "Se": {"Vzz_1e21_V_per_m2": 1.83, "asymmetry": 0.39}, "S1": {"Vzz_1e21_V_per_m2": -0.9, "asymmetry": 0.35, "isotope": "33S", "quadrupole_coupling_size_MHz": 1.51, "highest_NQR_line_MHz": 0.769}, "S2": {"Vzz_1e21_V_per_m2": -1.03, "asymmetry": 0.66, "isotope": "33S", "quadrupole_coupling_size_MHz": 1.73, "highest_NQR_line_MHz": 0.928}}}, "ground_state": {"method": "r²SCAN", "program": "dft", "energy_above_hull_meV_per_atom": 24, "magnetic_order": "none"}, "notes_on_the_results": {"notes": ["At Si, Se, S1 and S2, a coarser mesh of k-points may change the gradient by up to a quarter, or by 0.04 × 10²¹ V/m² where it is small."]}, "run_times": {"this_property": ["r²SCAN single point with electric field gradients, 2 runs (8 atoms): 16 s (1,152 k-points) and 37 s (2,662 k-points) on 16 vCPUs (AMD EPYC)."]}}